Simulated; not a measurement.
{"formula": "Ca2LaYS4", "space_group": "P2/m", "property": "electric field gradients and quadrupole couplings", "method": {"name": "r²SCAN", "program": "dft", "known_error": "In our tests on 74 crystals, 83 quadrupole couplings of various elements lay typically 10% from the measured ones, and within 25% four times in five, though small ones can be far off."}, "notes": ["The gradients are for atoms at rest. Vzz is the tensor's principal value of largest size. A coupling is the size of eQVzz/h, for the isotope's tabulated quadrupole moment Q (Stone, IAEA, INDC(NDS)-0833, 2021). A site's number counts its element's sites in the structure's order."], "caution": "Some of these results are doubtful; see the notes after them.", "values": {"sites": {"Ca1": {"Vzz_1e21_V_per_m2": 0.2, "asymmetry": 0.94, "isotope": "43Ca", "quadrupole_coupling_size_MHz": 0.202, "highest_NQR_line_MHz": 0.039}, "Ca2": {"Vzz_1e21_V_per_m2": 0.28, "asymmetry": 0.45, "isotope": "43Ca", "quadrupole_coupling_size_MHz": 0.275, "highest_NQR_line_MHz": 0.058}, "La": {"Vzz_1e21_V_per_m2": -1.37, "asymmetry": 0.69, "Vzz_axis": "at 45° to its shortest bond (to S)", "isotope": "139La", "quadrupole_coupling_size_MHz": 6.83, "highest_NQR_line_MHz": 1.39}, "Y": {"Vzz_1e21_V_per_m2": -0.84, "asymmetry": 0.2}, "S1": {"Vzz_1e21_V_per_m2": 2.0, "asymmetry": 0.1, "isotope": "33S", "quadrupole_coupling_size_MHz": 3.36, "highest_NQR_line_MHz": 1.68}, "S2": {"Vzz_1e21_V_per_m2": -1.97, "asymmetry": 0.16, "isotope": "33S", "quadrupole_coupling_size_MHz": 3.3, "highest_NQR_line_MHz": 1.66}}}, "structure": {"cell": {"a": 6.955, "b": 4.002, "c": 7.03, "beta": 109.12}, "sites": [["Ca", "1a", 0, 0, 0], ["Ca", "1e", 0.5, 0.5, 0], ["La", "1f", 0, 0.5, 0.5], ["Y", "1g", 0.5, 0, 0.5], ["S", "2m", 0.2624, 0, 0.7573], ["S", "2n", 0.2595, 0.5, 0.2502]], "relaxed_in": "r²SCAN", "starting_structure": "a calculated one from the Alexandria database"}, "ground_state": {"method": "r²SCAN", "program": "dft", "energy_above_hull_meV_per_atom": 52, "magnetic_order": "none"}, "notes_on_the_results": {"notes": ["At Ca1, Ca2, Y, S1 and S2, a coarser mesh of k-points may change the gradient by up to a quarter, or by 0.04 × 10²¹ V/m² where it is small.", "Where the asymmetry is near 1, Vzz's sign and axis say little."]}, "run_times": {"this_property": ["r²SCAN single point with electric field gradients, 2 runs (8 atoms): 14 s (1,008 k-points) and 23 s (2,000 k-points) on 16 vCPUs (AMD EPYC)."]}}